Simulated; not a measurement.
{"formula": "CaSc6Se8", "space_group": "Fm-3m", "property": "band gap", "method": {"name": "HSE06, without phonons or spin–orbit coupling", "program": "dft", "known_error": "In our tests HSE06 closed several narrow gaps, of up to 0.3 eV, and an optical one of 0.75 eV. A zero can also be false where the real crystal has a lower symmetry."}, "notes": ["The calculation keeps the crystal's symmetry, so it could miss a gap that needs orbitals or charges to order, or atoms to pair."], "structure": {"cell": {"a": 10.945}, "sites": [["Ca", "4a", 0, 0, 0], ["Sc", "24d", 0, 0.25, 0.25], ["Se", "8c", 0.25, 0.25, 0.25], ["Se", "24e", 0.2593, 0, 0]], "relaxed_in": "r²SCAN", "starting_structure": "a calculated one from the Alexandria database"}, "values": {"band_gap_eV": 0.0}, "ground_state": {"method": "r²SCAN", "program": "dft", "energy_above_hull_meV_per_atom": 56, "band_gap_eV": 0.0, "magnetic_order": "none"}, "run_times": {"this_property": ["HSE06 single point with band energies (15 atoms, 4×4×4 k-mesh, bands at 4 k-points): 43 s on 16 vCPUs (Intel Xeon)."]}}